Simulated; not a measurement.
{"formula": "Zr4CN3", "space_group": "Pm-3m", "property": "surface energy and work function", "of": {"face": "(2 1 0)", "terminations": ["Zr2CN, with Zr2N2 at 1.03 Å beneath it as cut", "Zr2N2, with Zr2CN at 1.03 Å beneath it as cut"]}, "method": {"name": "r²SCAN on a slab", "program": "dft", "known_error": "In our r²SCAN tests, work functions were 0.2 eV too low on average and up to 0.7 (37 faces of 16 crystals), and five elements' mean surface energies within 21% of measurement; compounds' are untested."}, "notes": ["The surface stress is rough: in our test on one face of a metal, it went from 0.8 to 1.9 N/m with the mesh and the thickness.", "The cut breaks 42.0 Zr–Zr (3.26 Å), 18.9 Zr–N (2.31 Å) and 6.3 Zr–C (2.31 Å) bonds per nm², for the two new faces together.", "The slab's two sides differ, so its energy and stress are their means, and any pair of numbers is in the order of the terminations.", "The slab is bare and stoichiometric. A learned potential (PET-OMat) chose its cut and starting positions, from which r²SCAN relaxed it, with its middle held. A reconstruction may have been missed, and no other thickness was tried."], "structure": {"cell": {"a": 4.617}, "sites": [["Zr", "1a", 0, 0, 0], ["Zr", "3c", 0, 0.5, 0.5], ["C", "1b", 0.5, 0.5, 0.5], ["N", "3d", 0.5, 0, 0]], "relaxed_in": "r²SCAN", "starting_structure": "a calculated one from the Alexandria database", "slab": {"atoms": 40, "thickness_A": 10.3, "surface_cell": {"a": 4.62, "b": 10.32, "gamma": 90.0}}}, "values": {"mean_surface_energy_J_per_m2": 2.37, "work_function_eV": [2.64, 2.31], "mean_tensile_surface_stress_averaged_over_directions_N_per_m": 1.7, "outer_atoms_move_out_from_slab_middle_A": [{"Zr": -0.13, "N": -0.06, "C": 0.0}, {"Zr": -0.16, "N": -0.08}]}, "ground_state": {"method": "r²SCAN", "program": "dft", "energy_above_hull_meV_per_atom": 5, "magnetic_order": "none"}, "notes_on_the_results": {"notes": ["Another cut of this face gives 2.44 J/m², as the mean of its two sides."]}, "run_times": {"this_property": ["The learned potential PET-OMat, first guess at the structure, which DFT may not use (8 atoms): 12 s on 4 vCPUs (AMD EPYC).", "The learned potential PET-OMat, screening and relaxations of candidate slabs, 3 runs (at most 112 atoms): from 35 s to 49 s (both of those: 1 face) on 16 vCPUs, summing to 2.1 min.", "r²SCAN relaxation in a fixed cell, 4 runs (cell with vacuum, 6 steps): from 18 s (24 atoms, 64 k-points) to 1.9 min (40 atoms, 32 k-points) on 16 vCPUs (Intel Xeon), summing to 4.3 min.", "r²SCAN single point, 4 runs (cell with vacuum): from 23 s (24 atoms, 144 k-points) to 67 s (40 atoms, 72 k-points) on 16 vCPUs (Intel Xeon), summing to 3.7 min.", "r²SCAN single point, 3 runs (8 atoms): from 22 s (2,160 k-points) to 51 s (2,304 k-points) on 4 vCPUs (Intel Xeon), summing to 2.0 min.", "Together these used 2.8 vCPU-hours.", "These runs were for 4 cuts of its faces together."]}}